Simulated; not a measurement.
{"formula": "Ba3H2As4O14", "space_group": "C2/c", "property": "band gap under pressure", "method": {"name": "r²SCAN, from cells of slightly less and more volume with the shape and atoms relaxed, at 0 K", "program": "dft", "known_error": "In our tests of r²SCAN on nine mostly stiff crystals without moments, the gap's dE/d ln V was on average 1.0 eV from the measured one and its dE/dP 7 meV per GPa, though a soft crystal's error per GPa can be many times that."}, "notes": ["The remaining notes are on the crystal's structure and ground state.", "The gap in r²SCAN is typically 20 to 30% too narrow, by our tests."], "values": {"gap_slope_with_pressure_meV_per_GPa": 56.9, "gap_slope_with_log_volume_eV": -2.42, "least_direct_gap_slope_with_log_volume_eV": -2.33, "hydrostatic_bulk_modulus_GPa": 42.5}, "structure": {"cell": {"a": 12.058, "b": 8.358, "c": 14.387, "beta": 106.61}, "sites": [["Ba", "4e", 0, 0.1131, 0.25], ["Ba", "8f", 0.2292, 0.4926, 0.4499], ["H", "8f", 0.2449, 0.2388, 0.774], ["As", "8f", 0.013, 0.2238, 0.5372], ["As", "8f", 0.1639, 0.4594, 0.6919], ["O", "8f", 0.034, 0.4107, 0.6078], ["O", "8f", 0.0637, 0.0757, 0.6155], ["O", "8f", 0.0936, 0.2396, 0.4605], ["O", "8f", 0.1288, 0.2429, 0.0099], ["O", "8f", 0.1472, 0.371, 0.2465], ["O", "8f", 0.1859, 0.3165, 0.7832], ["O", "8f", 0.2276, 0.051, 0.3565]], "relaxed_in": "r²SCAN", "starting_structure": "a calculated one from the Materials Project"}, "ground_state": {"method": "r²SCAN", "program": "dft", "energy_above_hull_meV_per_atom": 9, "band_gap_eV": 4.45, "magnetic_order": "none"}, "notes_on_the_results": {"notes": ["With 2% less and more volume (steps of 0.02 in ln V), and the shape and atoms relaxed, the pressure changes by +0.90 and −0.80 GPa, which is a bulk modulus of 42.5 GPa. Each 1% of volume changes a by 0.16%, b by 0.39% and c by 0.42%, and the angles too.", "The r²SCAN gap changes by +48 meV when squeezed and by −48 meV when stretched, so dE/d ln V is −2.42 eV and dE/dP is 56.9 meV per GPa.", "The least direct gap changes by +47 meV when squeezed and by −46 meV when stretched, so its dE/d ln V is −2.33 eV and its dE/dP is 54.9 meV per GPa."]}, "run_times": {"this_property": ["r²SCAN relaxation in a fixed cell, 9 runs (46 atoms, 60 k-points): from 32 s (4 steps) to 2.5 min (8 steps) on 16 vCPUs, summing to 10 min.", "r²SCAN single point with band energies, 3 runs (46 atoms): from 15 s (18 k-points, bands at 35 k-points) to 36 s (16 k-points, bands at 36 k-points) on 16 vCPUs, summing to 69 s.", "Together these used 3.0 vCPU-hours."]}}